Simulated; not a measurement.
{"formula": "VOs", "space_group": "Pm-3m", "property": "magnetic ground state among collinear orders", "method": {"name": "r²SCAN", "program": "dft", "known_error": "On metals of V to Ni other than oxides and halides in our tests, it told rightly whether a magnet has a net moment or is an antiferromagnet in 82 of 96, made strong magnets' net moments 14% too large on average, and gave moments to 13 of 22 that have no magnetic order. Its competing phases and elements may have used one too. Put on one zero, their energies agreed within 0.13 meV per atom in nine of ten, but about one magnetic run in fifty ended in another state."}, "notes": ["The moments are spins alone, and a site's is that within a sphere whose radius is about 0.4 of its atom's shortest bond.", "The values with spin–orbit coupling rest on a further run, with no atom moved and the spins started along c. All the others leave it out.", "The polarisation is averaged over about 0.1 eV.", "Moments that are too large can reverse the polarisation's sign, as they do in iron.", "In our tests r²SCAN made most magnetic metals' net moments too large, a few by over half. A weak moment can be several times too large, and even a large one may not be real."], "caution": "Some of these results are doubtful; see the notes after them.", "values": {"magnetic_order": "ferromagnetic", "kind_of_order_is_decided_in_this_method": true, "net_moment_μB_per_formula_unit": 0.74, "magnetisation_T": 0.31, "site_moments_μB": {"V": 0.82, "Os": -0.15}, "spin_polarisation_at_fermi_level_percent": 65, "with_spin_orbit": {"sizes_of_spin_moments_μB": {"V": 0.82, "Os": 0.15}, "net_spin_moment_μB_per_formula_unit": 0.74}, "without_it_on_the_same_k_points": {"sizes_of_spin_moments_μB": {"V": 0.83, "Os": 0.15}, "net_spin_moment_μB_per_formula_unit": 0.74}, "list_of_orders": [{"order": "parallel spins", "energy_meV_per_magnetic_atom": 0}, {"order": "spins opposed in 2/3 of the V–V pairs at 3.01 Å (0.2 μB on V)", "energy_meV_per_magnetic_atom": 35}, {"order": "no moments", "energy_meV_per_magnetic_atom": 36}]}, "structure": {"cell": {"a": 3.009}, "sites": [["V", "1a", 0, 0, 0], ["Os", "1b", 0.5, 0.5, 0.5]], "relaxed_in": "r²SCAN", "starting_structure": "a calculated one from the Materials Project"}, "ground_state": {"method": "r²SCAN", "program": "dft", "energy_above_hull_meV_per_atom": 13}, "notes_on_the_results": {"notes": ["By their coarse meshes of k-points, the list's energies can be several meV off.", "This is the lowest state found from seven collinear starts. The list's distances and energies, per V, are from rougher runs with fewer k-points, on the structure relaxed from parallel spins. With the two compared states relaxed and with the full k-points, the best other state lies 41 meV per V higher."]}}